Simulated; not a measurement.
{"formula": "Sr2FeMoO6", "space_group": "I4/m", "property": "electronic permittivity and Born charges", "method": {"name": "HSE06 perturbation theory, with the ions held, on the structure from r²SCAN+U (U = 2.5 eV on Fe and 2.7 eV on Mo)", "program": "dft", "known_error": "In our tests of HSE06 on 15 magnetic insulators, beside four in which it gave no value or didn't finish, the electronic permittivity was typically 6% from the measured one, and no crystal's mean error was much over 10%, except in two compounds of Eu, whose values were 20 and 51% too high, but no tested crystal had a moment on a 4d or 5d metal."}, "notes": ["The remaining notes are on the crystal's structure and ground state.", "The gap in r²SCAN+U may be too narrow, but a U on Mo or W can also open a gap in a crystal that is really a metal.", "r²SCAN+U can choose the wrong magnetic order, or give one to a crystal that really has none."], "caution": "Some of these results are doubtful; see the notes after them.", "values": {"electronic_permittivity": null, "refractive_index": null, "principal_refractive_indices": null, "birefringence": null, "reflectance_below_the_gap": null, "electronic_polarisability_Å3_per_formula_unit": null, "electronic_permittivity_tensor": null, "born_charges_e": null}, "structure": {"cell": {"a": 5.608, "c": 7.861}, "sites": [["Sr", "4d", 0, 0.5, 0.25], ["Fe", "2a", 0, 0, 0], ["Mo", "2b", 0, 0, 0.5], ["O", "4e", 0, 0, 0.2583], ["O", "8h", 0.2147, 0.2866, 0]], "relaxed_in": "r²SCAN+U (U = 2.5 eV on Fe and 2.7 eV on Mo)", "starting_structure": "a calculated one from the Materials Project"}, "ground_state": {"method": "r²SCAN+U", "program": "dft", "energy_above_hull_meV_per_atom": 10, "magnetic_order": "antiferromagnetic", "kind_of_order_is_decided_in_this_method": false}, "notes_on_the_results": {"notes": ["No permittivity is given. In HSE06 this magnet came out with no gap, or almost none. Its states weren't searched in that functional, so that needn't be the lowest.", "The remaining notes are on the crystal's structure and ground state.", "The crystal lies 10 meV per atom above another structure of this formula, one from our own calculations in space group P2_1/c.", "The magnetic order is undecided, since the lowest states are too close to rank with confidence."]}, "run_times": {"this_property": ["HSE06 single point (40 atoms, 16 k-points, spin-polarised): 9.4 min on 16 vCPUs (AMD EPYC)."]}}